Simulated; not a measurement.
{"material": "ZrO2 with Ge on 6.25% of the cation sites, with the dopants in quasi-random arrangement 3, stress-free", "series": ["ZrO2 with 2 Ge on cation sites, in a cell of 32 formula units, stress-free: the dopants' arrangement changes", "ZrO2 with 2 X on cation sites, in a cell of 32 formula units, with the dopants in quasi-random arrangement 3, stress-free: the element X changes", "ZrO2 with n Ge on cation sites, in a cell of 32 formula units, with the dopants in quasi-random arrangement 3, stress-free: the number n changes"], "method": "Plane-wave PAW DFT in our DFT code, with static nuclei, in a neutral periodic cell of 32 formula units, Zr30Ge2O64. Structures were searched with the learned potential PET-MAD, which also proposed the steps, and relaxed on r²SCAN+rVV10's forces at the k-point (¼, ¼, ¼). Values in r²SCAN, PBEsol and LDA are each relaxed again in that functional, on its own lattice, and HSE06's are single points on the r²SCAN+rVV10 structures. Energies, gaps and charges are taken on four k-points that include Γ, after a search for lower electronic states, which also tries spin in the main method, and in the others if the gap is narrow. A gap is between the last filled and the first empty level there, a defect's included. The smooth cutoff is centred at 570 eV, or 510 eV in HSE06. The cell's edges are free and its angles held, but for the monoclinic phase's own. The polar phase's long axis is a, its polar and spacer layers alternate along b, and its polar axis is c. Space groups are those of the pure oxides. Each phase was tested for a plateau by relaxing its atoms further, towards 0.001 eV/Å, and then its cell if they moved, and any fall of over 0.5 meV per formula unit was kept. The cations are in one fixed quasi-random arrangement. Coordinations are Hoppe's effective ones, with their weighted bond lengths. The search for the tetragonal phase leans against forms in which Hf and Zr lose their eighth bond, and of two searches for a sevenfold phase, one that keeps it whole is preferred to one that half collapses. Two cells' levels are lined up by the mean electrostatic potential at their O atoms. There is no vibrational, surface or interface energy.", "known_errors": ["The checks against measurements give mean differences, for r²SCAN+rVV10 unless another method is named. Our marks were set beforehand. A value's is in brackets, and changes between compositions or stresses have to be within 50% of their size, with 80% going the right way.", "The polar phase's lattice constants, against measured ones of HfO2 with Ce, Y or Zr and of ZrO2: 0.6% off on 16 values (mark 1%). This met our marks.", "The HSE06 gap, against a film of Hf0.5Zr0.5O2: 6% too high on 1 value (mark 10%). This met our marks.", "The tetragonal phase's energy over the monoclinic's at 0 K, against the heats of that change in hot HfO2 and ZrO2: 28% too high on 2 values (mark 30%); the change is 98% off. This missed our marks.", "Whether the dopants with which one lab found a high remanent polarisation (Y, La, Sr, Ba, Nd, Sm and Er) favour polar over monoclinic HfO2, at 6.25%, more than those with a low one (Al, Ga, In, Mg, Co and Ni): 42 of 42 pairs go the right way. This met our marks. The order within either group wasn't tested.", "Which way HfO2's phases move with more Y, Sr, Ba, Mg or Ce, against experiment: 5 of 6 go the right way. This met our marks. The wrong one is Mg's.", "Other dopants weren't checked, nor the effects of vacancies or strain.", "VASP's r²SCAN+rVV10 differs by 6% on 23 energies (of 36 meV per formula unit on average).", "In undoped crystals, on 33 energies (of 47 meV per formula unit on average), the differences from the RPA are 6% for r²SCAN+rVV10, 33% for r²SCAN, 13% for PBEsol, 35% for LDA and 50% for HSE06.", "A doped cell's stress-free phases are searched twice, the second time harder. So a lower form may remain.", "Another quasi-random arrangement of the dopants changed 84 energies between phases by 24% on average, and 28 meV per formula unit at most."], "energy_over_the_polar_phase_meV_per_formula_unit": {"monoclinic (P2₁/c)": {"r²SCAN+rVV10": -23.5, "r²SCAN": -37.0, "PBEsol": -41.5, "LDA": -30.9, "HSE06": -48.6, "methods_agree_on_the_sign": "yes"}, "antipolar orthorhombic (Pbca)": {"r²SCAN+rVV10": 12.4, "r²SCAN": 20.5, "PBEsol": 12.0, "LDA": 6.2, "HSE06": 25.6, "methods_agree_on_the_sign": "yes"}, "tetragonal (P4₂/nmc)": {"r²SCAN+rVV10": -26.5, "r²SCAN": -22.0, "PBEsol": -20.8, "LDA": -38.0, "HSE06": -20.9, "methods_agree_on_the_sign": "yes"}}, "lowest_of_these": {"r²SCAN+rVV10": "tetragonal", "r²SCAN": "monoclinic", "PBEsol": "monoclinic", "LDA": "tetragonal", "HSE06": "monoclinic"}, "changes": {"from": "ZrO2 with Ge on 6.25% of the cation sites, stress-free", "the polar phase's own energy, in meV per formula unit": {"r²SCAN+rVV10": 6.6, "r²SCAN": 7.1, "PBEsol": 5.3, "LDA": 4.8, "HSE06": 7.4, "methods_agree_on_the_sign": "yes"}, "the monoclinic (P2₁/c) phase's energy over the polar phase's, in meV per formula unit": {"r²SCAN+rVV10": 4.7, "r²SCAN": 5.4, "PBEsol": 4.4, "LDA": 3.8, "HSE06": 7.2, "methods_agree_on_the_sign": "yes"}, "the antipolar orthorhombic (Pbca) phase's energy over the polar phase's, in meV per formula unit": {"r²SCAN+rVV10": -1.1, "r²SCAN": -1.4, "PBEsol": -0.7, "LDA": -0.3, "HSE06": -1.6, "methods_agree_on_the_sign": "too close to tell"}, "the tetragonal (P4₂/nmc) phase's energy over the polar phase's, in meV per formula unit": {"r²SCAN+rVV10": -6.6, "r²SCAN": -7.1, "PBEsol": -5.3, "LDA": -4.8, "HSE06": -7.4, "methods_agree_on_the_sign": "yes"}, "the polar phase's gap, in eV": {"r²SCAN+rVV10": -0.03, "r²SCAN": -0.02, "PBEsol": -0.01, "LDA": 0.0, "HSE06": -0.03, "methods_agree_on_the_sign": "too close to tell"}, "the polar phase's last filled and first empty levels, in eV": {"HSE06": [0.0, -0.02]}}, "phases": {"polar orthorhombic (Pca2₁)": {"search": "PET-MAD relaxed 67 starts, of which 67 kept this phase, and r²SCAN+rVV10 refined 4.", "r²SCAN+rVV10": {"a_b_c_A": [5.29, 5.039, 5.073], "volume_per_cation_site_A3": 33.8, "by_element": {"Ge": {"coordination": 5.6, "bond_A": 1.929, "bader_charge_e": 2.51}, "Zr": {"coordination": 6.5, "bond_A": 2.136, "bader_charge_e": 2.69}, "O": {"coordination": 3.2, "bond_A": 2.117, "bader_charge_e": -1.34}}, "mean_anion_shifts_from_fluorite_A": {"tetragonal_along_a": 0.383, "polar_along_c": 0.238, "antipolar_along_c": 0.261}, "rms_shift_from_the_pure_phase_A": 0.14}, "r²SCAN": {"a_b_c_A": [5.312, 5.05, 5.087]}, "PBEsol": {"a_b_c_A": [5.273, 5.03, 5.062]}, "LDA": {"a_b_c_A": [5.223, 4.996, 5.023]}, "gap_eV": {"r²SCAN+rVV10": 4.28, "r²SCAN": 4.32, "PBEsol": 3.65, "LDA": 3.67, "HSE06": 5.41}}, "monoclinic (P2₁/c)": {"search": "PET-MAD relaxed 51 starts, of which 51 kept this phase, and r²SCAN+rVV10 refined 2.", "r²SCAN+rVV10": {"a_b_c_A": [5.321, 5.11, 5.177], "angles_deg": [90.0, 90.0, 98.6], "volume_per_cation_site_A3": 34.8, "by_element": {"Ge": {"coordination": 5.7, "bond_A": 1.935, "bader_charge_e": 2.51}, "Zr": {"coordination": 6.6, "bond_A": 2.135, "bader_charge_e": 2.68}, "O": {"coordination": 3.3, "bond_A": 2.121, "bader_charge_e": -1.34}}}, "r²SCAN": {"a_b_c_A": [5.353, 5.13, 5.174], "angles_deg": [90.0, 90.0, 98.7]}, "PBEsol": {"a_b_c_A": [5.31, 5.105, 5.169], "angles_deg": [90.0, 90.0, 98.9]}, "LDA": {"a_b_c_A": [5.253, 5.063, 5.141], "angles_deg": [90.0, 90.0, 98.9]}, "gap_eV": {"r²SCAN+rVV10": 3.8, "r²SCAN": 3.86, "PBEsol": 3.22, "LDA": 3.22, "HSE06": 4.9}, "last_filled_and_first_empty_levels'_shifts_from_the_polar_phase_eV": {"HSE06": [0.08, -0.43]}}, "antipolar orthorhombic (Pbca)": {"search": "PET-MAD relaxed 51 starts, of which 51 kept this phase, and r²SCAN+rVV10 refined 3.", "r²SCAN+rVV10": {"a_b_c_A": [5.231, 5.02, 5.068], "volume_per_cation_site_A3": 33.27, "by_element": {"Ge": {"coordination": 5.8, "bond_A": 1.952, "bader_charge_e": 2.49}, "Zr": {"coordination": 6.8, "bond_A": 2.146, "bader_charge_e": 2.69}, "O": {"coordination": 3.3, "bond_A": 2.128, "bader_charge_e": -1.34}}}, "r²SCAN": {"a_b_c_A": [5.241, 5.033, 5.083]}, "PBEsol": {"a_b_c_A": [5.221, 5.011, 5.058]}, "LDA": {"a_b_c_A": [5.184, 4.975, 5.016]}, "gap_eV": {"r²SCAN+rVV10": 3.84, "r²SCAN": 3.84, "PBEsol": 3.26, "LDA": 3.29, "HSE06": 4.97}, "last_filled_and_first_empty_levels'_shifts_from_the_polar_phase_eV": {"HSE06": [0.1, -0.34]}}, "tetragonal (P4₂/nmc)": {"search": "PET-MAD relaxed 51 starts, of which 51 kept this phase, and r²SCAN+rVV10 refined 2.", "r²SCAN+rVV10": {"a_b_c_A": [5.201, 5.076, 5.069], "volume_per_cation_site_A3": 33.45, "by_element": {"Ge": {"coordination": 4.0, "bond_A": 1.799, "bader_charge_e": 2.48}, "Zr": {"coordination": 6.6, "bond_A": 2.146, "bader_charge_e": 2.7}, "O": {"coordination": 3.0, "bond_A": 2.104, "bader_charge_e": -1.34}}, "rms_shift_from_the_pure_phase_A": 0.16, "share_of_Hf_and_Zr_with_eight_bonds_of_those_that_vacancies_allow": 1}, "r²SCAN": {"a_b_c_A": [5.231, 5.083, 5.08]}, "PBEsol": {"a_b_c_A": [5.177, 5.067, 5.057]}, "LDA": {"a_b_c_A": [5.093, 5.041, 5.019]}, "gap_eV": {"r²SCAN+rVV10": 4.63, "r²SCAN": 4.64, "PBEsol": 4.06, "LDA": 4.06, "HSE06": 5.78}, "last_filled_and_first_empty_levels'_shifts_from_the_polar_phase_eV": {"HSE06": [-0.09, 0.27]}}, "non-polar orthorhombic (Pbcn)": {"search": "PET-MAD relaxed 51 starts, of which 50 kept this phase, and r²SCAN+rVV10 refined 2.", "not_found": "In r²SCAN+rVV10 it relaxed to a structure nearer to the tetragonal phase. It ended 0.16 Å rms from the pure tetragonal phase, with 0 atoms over 0.7 Å from its sites, and 7% of the way to the antipolar phase. That end lies at -26.5 meV per formula unit from the polar phase."}}, "r²SCAN+rVV10_structure_of_the_polar_phase": {"cell_A": [[10.579, 0.0, 0.0], [0.0, 10.078, 0.0], [0.0, 0.0, 10.146]], "fractional_positions": {"Ge": "0.0337 0.9961 0.0083; 0.2793 0.2537 0.5141", "Zr": "0.0133 0.0090 0.4918; 0.9839 0.2332 0.2359; 0.9804 0.2421 0.7479; 0.0150 0.5084 0.9986; 0.0104 0.4966 0.5045; 0.9878 0.7373 0.2517; 0.9874 0.7515 0.7502; 0.2352 0.0090 0.2529; 0.2323 0.0137 0.7450; 0.2636 0.2444 0.0012; 0.2345 0.5006 0.2546; 0.2334 0.5108 0.7492; 0.2622 0.7427 0.0034; 0.2630 0.7403 0.5002; 0.5109 0.0084 0.0012; 0.5104 0.0081 0.5035; 0.4830 0.2443 0.2551; 0.4868 0.2457 0.7509; 0.5150 0.5108 0.9975; 0.5161 0.5099 0.5017; 0.4831 0.7389 0.2490; 0.4834 0.7434 0.7512; 0.7309 0.0016 0.2477; 0.7335 0.0091 0.7475; 0.7609 0.2411 0.9953; 0.7645 0.2407 0.4932; 0.7355 0.5053 0.2470; 0.7387 0.5123 0.7501; 0.7659 0.7497 0.0019; 0.7661 0.7412 0.4978", "O": "0.1390 0.1299 0.1124; 0.0962 0.1231 0.3542; 0.1493 0.1535 0.6056; 0.0931 0.1264 0.8715; 0.0722 0.3994 0.1701; 0.1861 0.3851 0.4337; 0.0671 0.4118 0.6815; 0.1797 0.4040 0.9217; 0.1380 0.6371 0.1299; 0.1116 0.6261 0.3791; 0.1360 0.6470 0.6284; 0.1131 0.6455 0.8780; 0.0687 0.8997 0.1625; 0.1756 0.8959 0.4170; 0.0703 0.9149 0.6702; 0.1793 0.9100 0.9286; 0.3890 0.1048 0.1345; 0.3419 0.1243 0.3881; 0.3876 0.1131 0.6286; 0.3559 0.1103 0.8784; 0.3179 0.3392 0.1761; 0.4294 0.3403 0.4372; 0.3168 0.3442 0.6707; 0.4295 0.3456 0.9251; 0.3851 0.6036 0.1268; 0.3631 0.6053 0.3774; 0.3859 0.6093 0.6265; 0.3621 0.6087 0.8765; 0.3178 0.8403 0.1773; 0.4273 0.8473 0.4221; 0.3170 0.8469 0.6743; 0.4285 0.8432 0.9264; 0.6383 0.1400 0.1258; 0.6050 0.1370 0.3751; 0.6372 0.1463 0.6248; 0.6033 0.1421 0.8771; 0.5660 0.4066 0.1754; 0.6762 0.4038 0.4205; 0.5691 0.4122 0.6790; 0.6806 0.4099 0.9235; 0.6375 0.6415 0.1233; 0.6134 0.6423 0.3745; 0.6373 0.6443 0.6248; 0.6136 0.6466 0.8747; 0.5677 0.9020 0.1731; 0.6794 0.9070 0.4276; 0.5649 0.9093 0.6767; 0.6802 0.9109 0.9265; 0.9004 0.0968 0.0971; 0.8553 0.1072 0.3624; 0.8886 0.1104 0.6142; 0.8421 0.1324 0.8525; 0.8171 0.3366 0.1728; 0.9312 0.3386 0.4169; 0.8209 0.3526 0.6614; 0.9270 0.3516 0.9192; 0.8883 0.6047 0.1260; 0.8616 0.6033 0.3758; 0.8891 0.6121 0.6262; 0.8647 0.6220 0.8761; 0.8186 0.8365 0.1812; 0.9309 0.8405 0.4235; 0.8197 0.8450 0.6750; 0.9352 0.8682 0.9266"}}, "run_times": ["one phase's search with PET-MAD, and its r²SCAN+rVV10 relaxations in our DFT code, 5 runs (96 atoms): 205 to 347 s each on 4 vCPUs (AMD EPYC).", "one phase's search with PET-MAD, and its r²SCAN+rVV10 relaxations in our DFT code, 5 runs (96 atoms): 202 to 563 s each on 8 vCPUs (AMD EPYC).", "tighter r²SCAN+rVV10 relaxations of the phases in our DFT code, 4 runs (96 atoms): 53 to 184 s each on 8 vCPUs (AMD EPYC, Intel Xeon).", "r²SCAN+rVV10 single points in our DFT code, with a search for lower electronic states and Bader charges (96 atoms): 2,511 s on 8 vCPUs (Intel Xeon).", "the phases, bands and saddle relaxed again in r²SCAN, in our DFT code, with steps from PET-MAD (96 atoms): 2,138 s on 8 vCPUs (Intel Xeon).", "tighter r²SCAN relaxations of the phases in our DFT code (96 atoms): 198 s on 8 vCPUs (AMD EPYC).", "r²SCAN single points in our DFT code, with a search for lower electronic states (96 atoms): 661 s on 8 vCPUs (Intel Xeon).", "the phases, bands and saddle relaxed again in PBEsol, in our DFT code, with steps from PET-MAD (96 atoms): 919 s on 8 vCPUs (AMD EPYC).", "tighter PBEsol relaxations of the phases in our DFT code (96 atoms): 253 s on 8 vCPUs (Intel Xeon).", "PBEsol single points in our DFT code, with a search for lower electronic states (96 atoms): 119 s on 8 vCPUs (AMD EPYC).", "the phases, bands and saddle relaxed again in LDA, in our DFT code, with steps from PET-MAD (96 atoms): 1,254 s on 8 vCPUs (Intel Xeon).", "tighter LDA relaxations of the phases in our DFT code (96 atoms): 245 s on 8 vCPUs (Intel Xeon).", "LDA single points in our DFT code, with a search for lower electronic states (96 atoms): 113 s on 8 vCPUs (AMD EPYC).", "HSE06 single points in our DFT code, with a search for lower electronic states (96 atoms): 3,648 s on 16 vCPUs (Intel Xeon)."]}